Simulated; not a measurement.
{"formula": "SrTiTeO6", "space_group": "P312", "property": "orbital make-up of the electronic states", "method": {"name": "r²SCAN, with Löwdin's projections of the states", "program": "our DFT code", "known_error": "In our tests on 61 crystals, our DFT code and VASP agreed within 0.05 eV on a centre and 1 point on a share nine times in ten, but another choice of orbitals often changes a share by 10 to 60% of itself, and typically moves a centre by 0.1 eV, or by 0.3 for an early metal's d and 0.7 for a metal's p."}, "notes": ["Our DFT code projects the states on free atoms' orbitals, made orthogonal by Löwdin's method, and our own script averages over energy, so counts and shares are approximate.", "A shell's centre is the mean energy of the middle 80% of its filled states, over all its element's atoms, and its marks are the means around their 10% and 90% points. Its count includes its share of the bonds, so a formally empty shell has one too.", "What a shell has below the lowest energy that is counted, as in the 2s bands of N, O and F, is left out, so its count can be short.", "Energies are from the valence-band top, and states are counted down to −12 eV, or −17 for Te 5s. A shell may have gaps between its marks, so its centre is a mean and needn't be a level. Weight in a distant band can pull a mark far out, and the centre too.", "The shares of the highest filled and the lowest empty state are means over any states that are degenerate with them. Those within 0.3 eV can differ, since a flatter band nearby can outweigh that state.", "The rest of the states lies in shells that aren't named, such as most elements' outer s, or in no orbital, as between the atoms. Most metals' empty p shells aren't projected on, so their neighbours' counts and shares take in part of that weight.", "The empty d shell of Sr is projected on for the shares, and not for the counts.", "The d shell of Sr is wide enough to take in part of the neighbours' states, so its weight in the filled states can be too high.", "These states are calculated without spin–orbit coupling, which would split Te 5p.", "The remaining notes are on the crystal's structure and ground state.", "In a wide-gap oxide of Ti, V, Nb, Ta, Mo or W, the gap in r²SCAN is typically 0 to 15% below the measured edge of absorption, by our tests."], "structure": {"cell": {"a": 5.198, "c": 5.355}, "sites": [["Sr", "1a", 0, 0, 0], ["Ti", "1d", "1/3", "2/3", 0.5], ["Te", "1f", "2/3", "1/3", 0.5], ["O", "6l", 0.3852, 0.006, 0.7019]], "relaxed_in": "r²SCAN", "starting_structure": "a calculated one, made by putting other elements into a structure from the Materials Project or the Crystallography Open Database and relaxing it with the learned potential PET-OMat"}, "values": {"filled_shells": {"Ti 3d": {"electrons_per_atom": 1.9, "centre_eV": -2.55, "lower_mark_eV": -4.8, "upper_mark_eV": -0.9}, "Te 5s": {"electrons_per_atom": 0.7, "centre_eV": -8.5, "lower_mark_eV": -8.7, "upper_mark_eV": -7.9}, "Te 5p": {"electrons_per_atom": 1.2, "centre_eV": -4.75, "lower_mark_eV": -5.0, "upper_mark_eV": -3.7}, "O 2p": {"electrons_per_atom": 5.0, "centre_eV": -1.8, "lower_mark_eV": -4.6, "upper_mark_eV": -0.3}}, "shares_within_0.3_eV_of_the_valence_band_top_percent": {"O 2p": 96, "Sr 4d": 1, "Ti 3d": 1, "the rest": 2}, "shares_within_0.3_eV_of_the_conduction_band_bottom_percent": {"Ti 3d": 61, "O 2p": 17, "Te 5s": 14, "Sr 4d": 1, "the rest": 7}, "shares_of_the_highest_filled_state_percent": {"O 2p": 97, "Sr 4d": 1, "Ti 3d": 1, "the rest": 2}, "shares_of_the_lowest_empty_state_percent": {"Ti 3d": 57, "O 2p": 15, "Te 5s": 15, "Sr 4d": 1, "the rest": 11}}, "ground_state": {"method": "r²SCAN", "program": "our DFT code", "energy_above_hull_meV_per_atom": 0, "magnetic_order": "none"}, "run_times": {"this_property": ["Our DFT code, r²SCAN single point with density of states, 2 runs (9 atoms, 180 k-points, 1,584-point k-mesh for the density of states): 13 s each on 16 vCPUs (AMD EPYC).", "Of these, the runs added for the analysis of the shells (methods run: r²SCAN) used 3.5 vCPU-minutes.", "Of these, the runs added for the analysis of the band edges (methods run: r²SCAN) used 3.5 vCPU-minutes.", "A calculation may also rest on runs that weren't added for it."]}}